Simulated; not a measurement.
{"formula": "Y2Pd9Sb", "space_group": "P4/mmm", "property": "relaxed structure and formation energy", "method": {"name": "r²SCAN", "program": "dft", "known_error": "On alloys and other crystals with few anions or none in our tests, it missed measured formation enthalpies by 0.05 eV per atom and volumes by 1.5% on average. Its competing phases and elements may have used any of our builds. Put on one zero, their energies agreed within 0.13 meV per atom in nine of ten, but about one magnetic run in fifty ended in another state."}, "notes": ["A learned potential took the relaxation's first steps, and DFT finished it. No distortion of lower symmetry was looked for, except any that an order of spins or orbitals brings, so the crystal may be unstable against one.", "The values with spin–orbit coupling rest on a further run, with no atom moved. All the others leave it out.", "The hull is built from a list of measured and predicted phases of these elements, in the same method. Most of those were relaxed by a learned potential and then loosely by DFT, which in a few left the potential's cell as it was.", "In our tests the cohesive energies of 22 transition metals missed by 0.4 eV per atom on average, and a compound carries its elements' errors in proportion.", "The states at the Fermi level are averaged over about 0.1 eV.", "A label such as Pd1 counts that element's sites, in the structure's order.", "The formation energy is relative to hcp Y (ferromagnetic in r²SCAN, unlike the real metal; the moments lower that metal by about 40 meV per Y atom), fcc Pd (ferromagnetic in r²SCAN, unlike the real metal; the moments lower that metal by about 10 meV per Pd atom) and rhombohedral Sb.", "Our list of phases has no other structure of this formula, so none was compared."], "structure": {"cell": {"a": 4.076, "c": 12.163}, "sites": [["Y", "2g", 0, 0, 0.3333], ["Pd", "1c", 0.5, 0.5, 0], ["Pd", "2e", 0, 0.5, 0.5], ["Pd", "2h", 0.5, 0.5, 0.3274], ["Pd", "4i", 0, 0.5, 0.159], ["Sb", "1a", 0, 0, 0]], "relaxed_in": "r²SCAN", "before_relaxation": {"source": "a calculated one from the Alexandria database", "space_group": "P4/mmm", "cell": {"a": 4.114, "c": 12.268}, "sites": [["Y", "2g", 0, 0, 0.3337], ["Pd", "1c", 0.5, 0.5, 0], ["Pd", "2e", 0, 0.5, 0.5], ["Pd", "2h", 0.5, 0.5, 0.3273], ["Pd", "4i", 0, 0.5, 0.159], ["Sb", "1a", 0, 0, 0]]}}, "values": {"formation_energy_eV_per_atom": -0.719, "energy_above_hull_meV_per_atom": 12, "cohesive_energy_eV_per_atom": 4.69, "band_gap_eV": 0.0, "states_at_fermi_level_per_eV_per_atom": 0.17, "unenhanced_sommerfeld_coefficient_mJ_per_K2_per_mol_of_atoms": 0.41, "density_g_per_cm3": 10.33, "volume_Å3_per_atom": 16.84, "magnetic_order": "none", "formation_energy_with_spin_orbit_eV_per_atom": -0.713, "band_gap_with_spin_orbit_eV": 0.0, "states_at_fermi_level_with_spin_orbit_per_eV_per_atom": 0.17, "dimensions_of_bonding": 3, "is_polar": false, "nearest_neighbours_Å": {"Pd–Pd": 2.81, "Pd–Sb": 2.81, "Y–Pd": 2.87}, "neighbours": {"Y": "12 Pd (4 at 2.87, 4 at 2.88 and 4 at 2.94 Å) [cuboctahedron]", "Pd1": "8 Pd at 2.81 Å and 4 Sb at 2.88 Å [cuboctahedron]", "Pd2": "4 Y at 2.87 Å and 8 Pd (4 at 2.88 and 4 at 2.93 Å) [cuboctahedron]", "Pd3": "4 Y at 2.88 Å and 8 Pd (4 at 2.89 and 4 at 2.93 Å) [cuboctahedron]", "Pd4": "8 Pd (2 at 2.81, 4 at 2.88 and 2 at 2.89 Å), 2 Sb at 2.81 Å and 2 Y at 2.94 Å [cuboctahedron]", "Sb": "12 Pd (8 at 2.81 and 4 at 2.88 Å) [cuboctahedron]"}, "lowest_mixture_of_other_formulas": [{"formula": "YPd3", "space_group": "Pm-3m", "share_of_atoms": 0.667, "formation_energy_eV_per_atom": -0.883, "structure_is_from": "the Materials Project"}, {"formula": "Pd20Sb7", "space_group": "R-3", "share_of_atoms": 0.3, "formation_energy_eV_per_atom": -0.439, "structure_is_from": "the Materials Project"}, {"formula": "Pd5Sb", "space_group": "C2/m", "share_of_atoms": 0.033, "formation_energy_eV_per_atom": -0.315, "structure_is_by_analogy": true}], "energy_above_that_mixture_meV_per_atom": 12}, "notes_on_the_results": {"notes": ["The relaxed crystal is itself among the listed phases, one from Alexandria.", "No lower state came from starting with parallel spins."]}, "run_times": {"relaxation_and_ground_state": ["The learned potential PET-MAD, first guess at the structure, which DFT may not use (12 atoms): 16 s on 4 vCPUs (AMD EPYC).", "r²SCAN single point, 5 runs (12 atoms): from 9 s (144 k-points, light settings) to 20 s (432 k-points) on 4 vCPUs (AMD EPYC), summing to 75 s.", "r²SCAN relaxation (12 atoms, 243 k-points, 5 steps): 11 s on 16 vCPUs (AMD EPYC).", "r²SCAN single point with band energies (12 atoms, 256 k-points, bands at 130 k-points): 13 s on 16 vCPUs (AMD EPYC).", "r²SCAN single point with density of states (12 atoms, 147 k-points, 1,176-point k-mesh for the density of states): 15 s on 16 vCPUs (AMD EPYC).", "r²SCAN+SOC single point with density of states (12 atoms, 147 k-points, 1,176-point k-mesh for the density of states): 34 s on 16 vCPUs (AMD EPYC).", "Together these used 26 vCPU-minutes."]}}